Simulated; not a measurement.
{"formula": "ScTaRu2", "space_group": "P4/mmm", "property": "surface energy and work function", "of": {"face": "(1 0 1)", "termination": "half a plane of Sc, with Ru at 0.67 Å beneath it as cut"}, "method": {"name": "r²SCAN on a slab", "program": "dft", "known_error": "In our r²SCAN tests, work functions were 0.2 eV too low on average and up to 0.7 (37 faces of 16 crystals), and five elements' mean surface energies within 21% of measurement; compounds' are untested."}, "notes": ["The surface stress is rough: in our test on one face of a metal, it went from 0.8 to 1.9 N/m with the mesh and the thickness.", "The cut leaves half of one plane on each side, and a face that ends in a whole plane can have very different values.", "The cut breaks 17.7 Sc–Ru (2.80 Å), 17.7 Ta–Ru (2.71 Å), 13.3 Ru–Ru (3.04 to 3.16 Å), 4.4 Sc–Sc (3.16 Å), 4.4 Sc–Ta (3.20 Å) and 4.4 Ta–Ta (3.16 Å) bonds per nm², for the two new faces together.", "The slab is bare and stoichiometric. A learned potential (PET-OMat) chose its cut and starting positions, from which r²SCAN relaxed it. A reconstruction may have been missed, and no other thickness was tried.", "The values leave out spin–orbit coupling."], "values": {"surface_energy_J_per_m2": 2.78, "work_function_eV": 3.69, "tensile_surface_stress_averaged_over_directions_N_per_m": 1.6, "outer_atoms_move_out_from_slab_middle_A": {"Sc": -0.04}}, "structure": {"cell": {"a": 3.165, "c": 6.397}, "sites": [["Sc", "1a", 0, 0, 0], ["Ta", "1b", 0, 0, 0.5], ["Ru", "2h", 0.5, 0.5, 0.2623]], "relaxed_in": "r²SCAN", "starting_structure": "a calculated one from the Open Quantum Materials Database", "slab": {"atoms": 48, "thickness_A": 17.0, "surface_cell": {"a": 3.16, "b": 14.28, "gamma": 90.0}}}, "ground_state": {"method": "r²SCAN", "program": "dft", "energy_above_hull_meV_per_atom": 0, "magnetic_order": "none"}, "notes_on_the_results": {"notes": ["Another cut of this face gives 2.8 J/m², as the mean of its two sides."]}, "run_times": {"this_property": ["The learned potential PET-OMat, first guess at the structure, which DFT may not use (4 atoms): 6 s on 4 vCPUs (Intel Xeon).", "The learned potential PET-OMat, screening and relaxations of candidate slabs, 3 runs (at most 112 atoms): from 19 s (1 face) to 1.8 min (14 faces) on 16 vCPUs, summing to 2.6 min.", "r²SCAN relaxation in a fixed cell (8 atoms, 144 k-points, cell with vacuum, 4 steps): 36 s on 4 vCPUs (Intel Xeon).", "r²SCAN relaxation in a fixed cell, 4 runs (cell with vacuum): from 8 s (16 atoms, 81 k-points, 4 steps) to 1.8 min (48 atoms, 36 k-points, 5 steps) on 16 vCPUs, summing to 3.3 min.", "r²SCAN single point, 6 runs: from 16 s (4 atoms, 3,564 k-points) to 62 s (8 atoms, 1,656 k-points) on 4 vCPUs (Intel Xeon), summing to 3.6 min.", "r²SCAN single point, 4 runs: from 15 s (8 atoms, 1,701 k-points) to 1.7 min (48 atoms, 72 k-points, cell with vacuum) on 16 vCPUs (Intel Xeon), summing to 4.1 min.", "Together these used 3.0 vCPU-hours.", "These runs were for 5 cuts of its faces together."]}}